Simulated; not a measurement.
{"formula": "Nb4MoFe", "space_group": "P4/mmm", "property": "altermagnetism and spin splitting", "method": {"name": "r²SCAN", "program": "dft", "known_error": "Its classing of a given order agreed with a second analysis for all 137 antiferromagnets in our tests, so it is as sure as the calculated order and structure."}, "notes": ["The remaining notes are on the crystal's structure and ground state.", "r²SCAN puts the magnetic metals Cr, Fe and Co too low in energy beside many of their compounds, so one that has been made can seem unstable, most of all where that element is among its competing phases.", "r²SCAN can give a metal moments that are too large, or that the real one lacks, and can choose the wrong order."], "values": {"is_altermagnet": false, "largest_spin_moment_within_a_sphere_μB": 2.01}, "structure": {"cell": {"a": 3.203, "c": 9.666}, "sites": [["Nb", "2g", 0, 0, 0.3452], ["Nb", "2h", 0.5, 0.5, 0.1645], ["Mo", "1a", 0, 0, 0], ["Fe", "1d", 0.5, 0.5, 0.5]], "relaxed_in": "r²SCAN", "starting_structure": "a guess, made by putting other elements into a known structure and scaling its cell"}, "ground_state": {"method": "r²SCAN", "program": "dft", "energy_above_hull_meV_per_atom": 39, "magnetic_order": "antiferromagnetic"}, "notes_on_the_results": {"notes": ["In the calculated order, spins are parallel out to 9.61 Å, and opposed in all of the Fe–Fe pairs at 9.67 Å and in none at 10.13 Å. The real crystal's pattern can be another.", "It isn't an altermagnet, since a translation takes one spin's atoms to the other's, which makes the two spins' bands the same at every k-point. None of the orders that were searched is one."]}}